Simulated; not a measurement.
{"formula": "Cu2HgGeSe3S", "space_group": "Cm", "property": "surface energy and work function", "of": {"face": "(1 1 -1)", "terminations": ["S, with Cu at 0.53 Å beneath it as cut", "Hg, with Se at 0.67 Å beneath it as cut"]}, "method": {"name": "r²SCAN on a slab", "program": "dft", "known_error": "In our r²SCAN tests, work functions were 0.2 eV too low on average and up to 0.7 (37 faces of 16 crystals), and five elements' mean surface energies within 21% of measurement; compounds' are untested."}, "notes": ["The surface stress is rough: in our test on one face of a metal, it went from 0.8 to 1.9 N/m with the mesh and the thickness.", "The cut breaks 2.8 Cu–S (2.26 Å), 2.8 Cu–Se (2.42 Å), 2.8 Hg–S (2.62 Å) and 2.8 Hg–Se (2.66 Å) bonds per nm², for the two new faces together.", "The slab's two sides differ, so its energy and stress are their means, and any pair of numbers is in the order of the terminations.", "The slab is bare and stoichiometric. A learned potential (PET-OMat) chose its cut and starting positions, from which r²SCAN relaxed it, with its middle held. A reconstruction may have been missed, and no other thickness was tried.", "The values leave out spin–orbit coupling.", "The remaining notes are on the crystal's structure and ground state.", "r²SCAN puts Cu's and Ag's filled d levels too high, so such a compound's gap is typically 0.6 to 1.1 eV too narrow, and can close."], "caution": "Some of these results are doubtful; see the notes after them.", "structure": {"cell": {"a": 8.075, "b": 8.102, "c": 6.767, "beta": 126.16}, "sites": [["Cu", "4b", 0, 0.2353, 0], ["Hg", "2a", 0.4936, 0, 0.4832], ["Ge", "2a", 0.9997, 0, 0.481], ["Se", "2a", 0.631, 0, 0.2065], ["Se", "4b", 0.1321, 0.2291, 0.7593], ["S", "2a", 0.0923, 0, 0.2219]], "relaxed_in": "r²SCAN", "starting_structure": "a calculated one from the Open Quantum Materials Database", "slab": {"atoms": 24, "thickness_A": 15.2, "surface_cell": {"a": 5.72, "b": 6.8, "gamma": 114.7}}}, "values": {"mean_surface_energy_J_per_m2": 0.5, "work_function_eV": [6.01, 5.48], "mean_tensile_surface_stress_averaged_over_directions_N_per_m": 0.8, "outer_atoms_move_out_from_slab_middle_A": [{"S": -0.2}, {"Hg": 0.34}]}, "ground_state": {"method": "r²SCAN", "program": "dft", "energy_above_hull_meV_per_atom": 11, "magnetic_order": "none"}, "notes_on_the_results": {"notes": ["Relaxing moves Hg atoms by up to 2.3 Å, so the values are of a face that has rearranged, and may no longer end as it was cut.", "Another cut of this face gives 0.4 J/m², as the mean of its two sides."]}, "run_times": {"this_property": ["The learned potential PET-OMat, first guess at the structure, which DFT may not use (8 atoms): 8 s on 4 vCPUs (Intel Xeon).", "The learned potential PET-OMat, screening and relaxations of candidate slabs, 3 runs (at most 112 atoms): from 48 s (1 face) to 5.8 min (13 faces) on 16 vCPUs, summing to 8.2 min.", "r²SCAN relaxation in a fixed cell, 5 runs (cell with vacuum): from 1.9 min (24 atoms, 42 k-points, 6 steps) to 4.0 min (48 atoms, 24 k-points, 6 steps) on 16 vCPUs (AMD EPYC), summing to 15 min.", "r²SCAN single point, 8 runs: from 57 s (8 atoms, 1,040 k-points) to 4.2 min (48 atoms, 48 k-points, cell with vacuum) on 16 vCPUs, summing to 21 min.", "r²SCAN single point (8 atoms, 1,200 k-points): 2.2 min on 4 vCPUs (Intel Xeon 6975P-C).", "r²SCAN single point (16 atoms, 624 k-points): 7 s on one H100 GPU.", "r²SCAN single point with band energies, 3 runs (cell with vacuum): from 2.0 min (24 atoms, 100 k-points, bands at 38 k-points) to 4.6 min (48 atoms, 48 k-points, bands at 17 k-points) on 16 vCPUs (AMD EPYC), summing to 11 min.", "Together these used 15 vCPU-hours and 7 s of an H100.", "These runs were for 5 cuts of its faces together."]}}